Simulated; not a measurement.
{"material": "amorphous As₇Se₆₀S₃₃", "nominal_atomic_percent": {"As": 7.0, "S": 33.0, "Se": 60.0}, "how_its_cells_were_made": "A learned potential (a NEP) cooled 6 melts of about 100 atoms (starting temperature 1200 K) at 0.7 K/ps, under 0.3 GPa, and another, PET-MAD, annealed them. VASP, in r²SCAN+rVV10 without spin, then relaxed each glass's atoms and volume at 0 K. The melts were cooled under a load, which was chosen to bring six trial glasses near their measured densities. So fast a quench leaves more disorder than a real glass has, and the composition may really crystallise or unmix.", "cell": "Number 5 of 6. One cell's values scatter about the glass's.", "atoms_in_the_cell": {"As": 6, "S": 33, "Se": 60}, "structure": {"method": "A learned potential's quench, last relaxed in r²SCAN+rVV10 by our DFT code.", "cubic_cell_side_angstrom": 14.492, "positions_angstrom": {"As": [[14.23, 3.87, 6.08], [13.96, 0.3, 6.46], [11.99, 10.85, 9.36], [3.63, 2.32, 5.03], [2.56, 10.42, 1.89], [8.02, 0.61, 4.83]], "S": [[7.89, 2.37, 0.16], [9.5, 5.22, 12.55], [2.43, 1.5, 6.78], [7.19, 5.52, 8.0], [14.38, 8.16, 9.0], [12.79, 4.44, 2.15], [3.96, 6.49, 11.21], [1.26, 6.71, 9.27], [12.04, 7.58, 12.44], [8.38, 8.9, 13.47], [9.37, 1.64, 6.35], [9.99, 10.15, 13.25], [6.01, 1.59, 11.16], [13.58, 6.0, 6.27], [5.38, 10.8, 5.38], [2.22, 3.74, 9.34], [1.69, 13.38, 8.93], [0.05, 13.0, 7.78], [6.01, 14.47, 12.38], [8.75, 11.41, 6.08], [0.72, 14.18, 4.62], [0.5, 9.77, 2.64], [9.14, 12.48, 10.83], [12.19, 7.51, 14.45], [12.37, 2.86, 5.22], [11.02, 12.82, 10.16], [10.66, 1.75, 12.85], [11.97, 4.05, 0.37], [8.97, 0.93, 13.69], [2.84, 4.08, 13.35], [14.28, 2.88, 11.83], [9.89, 11.29, 4.34], [6.52, 13.26, 0.87]], "Se": [[0.17, 13.78, 12.01], [6.77, 13.52, 8.66], [0.29, 7.58, 2.46], [12.22, 1.81, 14.4], [12.62, 13.17, 2.37], [3.37, 12.25, 7.94], [5.25, 6.42, 0.12], [4.99, 8.28, 10.52], [11.26, 8.15, 3.48], [4.23, 11.43, 11.51], [5.09, 13.44, 2.63], [7.34, 1.15, 9.36], [12.54, 5.72, 8.22], [0.92, 4.14, 3.99], [4.94, 13.79, 7.17], [5.07, 5.99, 7.56], [2.45, 9.51, 14.14], [4.61, 10.22, 13.49], [13.54, 11.97, 0.59], [7.19, 9.88, 6.43], [4.39, 2.69, 14.02], [3.44, 2.03, 8.68], [9.11, 8.06, 4.6], [10.06, 8.49, 7.74], [3.93, 8.6, 2.71], [8.02, 12.17, 2.0], [3.71, 2.17, 1.73], [10.4, 14.46, 7.34], [6.88, 10.05, 2.09], [0.21, 2.84, 9.69], [3.93, 13.64, 12.17], [9.15, 2.79, 1.99], [6.13, 4.93, 1.71], [3.0, 5.8, 0.29], [10.31, 9.25, 9.99], [9.23, 12.21, 13.05], [11.36, 4.31, 3.95], [11.99, 13.57, 5.83], [3.19, 14.36, 1.7], [11.48, 5.55, 11.65], [5.66, 2.66, 6.25], [7.14, 4.59, 10.0], [13.78, 10.77, 11.02], [7.02, 2.72, 4.31], [10.28, 6.14, 7.82], [7.9, 6.3, 11.48], [3.0, 4.65, 4.94], [9.56, 0.7, 2.92], [8.3, 5.87, 4.7], [12.73, 13.19, 13.23], [1.01, 1.31, 12.83], [3.92, 9.23, 4.99], [4.74, 8.22, 8.13], [14.43, 7.12, 0.22], [11.72, 10.05, 4.72], [1.81, 6.84, 11.47], [8.35, 8.5, 1.16], [0.86, 10.12, 9.41], [14.07, 0.45, 2.91], [6.12, 5.98, 3.83]]}}, "density": {"method": "The volume that VASP's r²SCAN+rVV10 gave after the learned potential's quench.", "known_error": "It was about 4% under the measured density in 32 chalcogenide glasses and films.", "g_per_cm3": 3.41}, "thermal_conductivity": {"method": "Calculated by the harmonic theory of Allen and Feldman, in r²SCAN+rVV10 without spin, by our plane-wave PAW DFT code. That relaxed the cell's atoms again at its volume, to 0.003 eV/Å, and found its force constants by perturbation theory, at 300 eV and Γ. They were interpolated to 4×4×4 wavevectors, with the long-ranged forces of the Born charges. A mode's diffusivity sums its couplings to the others by the heat flux, and we gave that sum's delta function a Gaussian's standard deviation of 0.42 meV, which is four spacings of the lower half of the modes. The modes have Bose–Einstein statistics, and the structure is frozen at every temperature. Anharmonicity, the long free paths of sound waves, any electrons' heat and a film's interfaces are left out.", "known_error": "It usually reads low, and it failed its check on changes. For about 35 chalcogenide glasses and films at room temperature, it gave a median of about 0.75 of the measured value, and 0.6 to 1.15 for eight in ten. Most bulk selenides read about 0.7, as did Ge₂Sb₂Te₅, the best-measured film, while one laboratory's films and two Te-rich glasses mostly read high. It followed the changes among bulk Ge–Ga–Se glasses, but among like tellurides it did worse than assuming none. Other temperatures are unchecked, and many such glasses soften or crystallise below 600 K.", "cautions": ["Some of these results are doubtful; see the notes after them."], "at_300_k_w_per_m_k": 0.12, "along_x_y_and_z_at_300_k_w_per_m_k": [0.129, 0.115, 0.116], "by_temperature_w_per_m_k": {"100 K": 0.113, "150 K": 0.117, "200 K": 0.119, "250 K": 0.12, "300 K": 0.12, "400 K": 0.121, "500 K": 0.121, "600 K": 0.121}, "notes_on_the_results": {"cautions": ["In this cell, some interpolated modes away from Γ are imaginary, and are left out."]}}, "dielectric_response": {"method": "Perturbation theory in r²SCAN+rVV10 by our DFT code, on one shifted k-point, with the ions' part from the harmonic modes at Γ. One soft mode can dominate that part in a cell.", "known_error": "These weren't checked against measurements, and defect levels in a quenched cell's gap can inflate them. In 99 chalcogenide cells the electronic constant was a median 6% above that of a method in VASP, and the static one 9%.", "electronic_dielectric_constant": 5.93, "static_dielectric_constant": 6.73, "mean_born_charges_e": {"As": 1.44, "S": -0.3, "Se": 0.02}}, "run_times": ["r²SCAN+rVV10 relaxation, perturbation theory with a field and Allen–Feldman sums in our DFT code (99 atoms): 1,079 s on 16 vCPUs (AMD EPYC)."]}